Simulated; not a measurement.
{"formula": "Nb2WS6", "space_group": "C2/m", "property": "relaxed structure and formation energy", "method": {"name": "r²SCAN+rVV10", "program": "dft", "known_error": "On layered crystals in our tests, it missed measured formation enthalpies by 0.08 eV per atom and volumes by 1.9% on average. Its competing phases and elements may have used any of our builds. Put on one zero, their energies agreed within 0.13 meV per atom in nine of ten, but about one magnetic run in fifty ended in another state."}, "notes": ["The values with spin–orbit coupling rest on a further run, with no atom moved. All the others leave it out.", "The hull is built from a list of measured and predicted phases of these elements, in the same method. Most of those were relaxed by a learned potential and then loosely by DFT, which in a few left the potential's cell as it was.", "In our tests the cohesive energies of 22 transition metals missed by 0.4 eV per atom on average, and a compound carries its elements' errors in proportion.", "The states at the Fermi level are averaged over about 0.1 eV.", "A label such as S1 counts that element's sites, in the structure's order.", "The formation energy is relative to bcc Nb, bcc W and orthorhombic S₈.", "Our list of phases has no other structure of this formula, so none was compared."], "values": {"formation_energy_eV_per_atom": -1.01, "energy_above_hull_meV_per_atom": 113, "cohesive_energy_eV_per_atom": 5.5, "band_gap_eV": 0.0, "states_at_fermi_level_per_eV_per_atom": 0.34, "unenhanced_sommerfeld_coefficient_mJ_per_K2_per_mol_of_atoms": 0.79, "density_g_per_cm3": 5.33, "volume_Å3_per_atom": 19.45, "magnetic_order": "none", "formation_energy_with_spin_orbit_eV_per_atom": -1.003, "band_gap_with_spin_orbit_eV": 0.0, "states_at_fermi_level_with_spin_orbit_per_eV_per_atom": 0.31, "dimensions_of_bonding": 2, "is_polar": false, "nearest_neighbours_Å": {"Nb–S": 2.38, "W–S": 2.45}, "neighbours": {"W": "6 S (4 at 2.45 and 2 at 2.48 Å) and 4 Nb at 3.08 Å [WS₆ octahedron, angles 80 to 100°]", "Nb": "6 S at 2.38 to 2.62 Å and 2 W at 3.08 Å [NbS₆ octahedron, uneven bonds, angles 83 to 104°]", "S1": "2 Nb at 2.42 Å and 1 W at 2.48 Å", "S2": "3 Nb (2 at 2.48 and 1 at 2.62 Å)", "S3": "1 Nb at 2.38 Å and 2 W at 2.45 Å"}, "shortest_distances_of_other_pairs_Å": {"W–W": 3.35, "Nb–Nb": 3.35}, "lowest_mixture_of_other_formulas": [{"formula": "NbS2", "space_group": "P6_3/mmc", "share_of_atoms": 0.667, "formation_energy_eV_per_atom": -1.225, "structure_is_from": "the Materials Project"}, {"formula": "WS2", "space_group": "P6_3/mmc", "share_of_atoms": 0.333, "formation_energy_eV_per_atom": -0.916, "structure_is_from": "the Materials Project"}], "energy_above_that_mixture_meV_per_atom": 113}, "structure": {"cell": {"a": 15.616, "b": 3.354, "c": 7.097, "beta": 109.64}, "sites": [["W", "2a", 0, 0, 0], ["Nb", "4i", 0.35, 0, 0.7007], ["S", "4i", 0.1667, 0, 0.0685], ["S", "4i", 0.172, 0, 0.5699], ["S", "4i", 0.5088, 0, 0.7547]], "relaxed_in": "r²SCAN+rVV10", "before_relaxation": {"source": "a guess, made by putting other elements into a known structure and scaling its cell", "space_group": "C2/m", "cell": {"a": 16.352, "b": 3.332, "c": 7.549, "beta": 114.27}, "sites": [["W", "2a", 0, 0, 0], ["Nb", "4i", 0.3444, 0, 0.681], ["S", "4i", 0.1558, 0, 0.0887], ["S", "4i", 0.1749, 0, 0.5672], ["S", "4i", 0.4988, 0, 0.7775]]}}, "notes_on_the_results": {"notes": ["DFT reaches this structure both by itself and after a learned potential has taken the relaxation's first steps. No distortion of lower symmetry was looked for, except any that an order of spins or orbitals brings, so the crystal may be unstable against one.", "Through its 6 S, W shares edges with 2 W and 4 Nb. Through its 6 S, Nb shares edges with 2 W and 4 Nb.", "The strongest bonds, judged by their lengths, form layers, and the shortest contact between those is S–S at 3.50 Å.", "No lower state came from starting with parallel or opposed spins."]}, "run_times": {"relaxation_and_ground_state": ["The learned potential PET-MAD, first guess at the structure, which DFT may not use (9 atoms): 12 s on 4 vCPUs (AMD EPYC).", "r²SCAN+rVV10 single point, 3 runs (9 atoms): from 9 s (60 k-points, spin-polarised) to 9 s (192 k-points, light settings) on 4 vCPUs (AMD EPYC), summing to 27 s.", "r²SCAN+rVV10 single point, 7 runs (spin-polarised, light settings): from 7 s (9 atoms, 192 k-points) to 18 s (18 atoms, 96 k-points) on 16 vCPUs (AMD EPYC), summing to 86 s.", "r²SCAN+rVV10 relaxation, 4 runs (9 atoms): from 9 s (96 k-points, 6 steps) to 18 s (225 k-points, 11 steps) on 16 vCPUs (AMD EPYC), summing to 52 s.", "r²SCAN+rVV10 single point with band energies (9 atoms, 288 k-points, bands at 348 k-points): 12 s on 16 vCPUs (AMD EPYC).", "r²SCAN+rVV10 single point with density of states (9 atoms, 108 k-points, 864-point k-mesh for the density of states): 9 s on 16 vCPUs (AMD EPYC).", "r²SCAN+rVV10+SOC single point with density of states (9 atoms, 108 k-points, 864-point k-mesh for the density of states): 23 s on 16 vCPUs (AMD EPYC).", "Together these used 51 vCPU-minutes."]}}